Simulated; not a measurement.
{"formula": "C14H13NO4", "space_group": "Pc", "property": "orbital make-up of the electronic states", "method": {"name": "r²SCAN+rVV10, with Löwdin's projections of the states", "program": "our DFT code", "known_error": "In our tests on 61 crystals, our DFT code and VASP agreed within 0.05 eV on a centre and 1 point on a share nine times in ten, but another choice of orbitals often changes a share by 10 to 60% of itself, and typically moves a centre by 0.1 eV, or by 0.3 for an early metal's d and 0.7 for a metal's p."}, "notes": ["Our DFT code projects the states on free atoms' orbitals, made orthogonal by Löwdin's method, and our own script averages over energy, so counts and shares are approximate.", "A shell's centre is the mean energy of the middle 80% of its filled states, over all its element's atoms, and its marks are the means around their 10% and 90% points. Its count includes its share of the bonds, so a formally empty shell has one too.", "Energies are from the valence-band top, and states are counted down to −12 eV. A shell may have gaps between its marks, so its centre is a mean and needn't be a level. Weight in a distant band can pull a mark far out, and the centre too.", "The shares of the highest filled and the lowest empty state are means over any states that are degenerate with them. Those within 0.3 eV can differ, since a flatter band nearby can outweigh that state.", "The rest of the states lies in shells that aren't named, such as most elements' outer s, or in no orbital, as between the atoms.", "The remaining notes are on the crystal's structure and ground state.", "In a crystal of molecules, the gap in r²SCAN+rVV10 was typically 35 to 45% narrower than by G₀W₀ in our tests."], "caution": "Some of these results are doubtful; see the notes after them.", "values": {"filled_shells": {"C 2p": {"electrons_per_atom": 2.7, "centre_eV": -4.64, "lower_mark_eV": -9.1, "upper_mark_eV": -1.1}, "H 1s": {"electrons_per_atom": 0.7, "centre_eV": -4.83, "lower_mark_eV": -9.4, "upper_mark_eV": -2.2}, "O 2p": {"electrons_per_atom": 4.5, "centre_eV": -3.28, "lower_mark_eV": -6.9, "upper_mark_eV": -0.5}, "N 2p": {"electrons_per_atom": 3.5, "centre_eV": -5.79, "lower_mark_eV": -11.1, "upper_mark_eV": -0.6}}, "shares_within_0.3_eV_of_the_valence_band_top_percent": {"C 2p": 63, "O 2p": 18, "N 2p": 14, "H 1s": 3, "the rest": 1}, "shares_within_0.3_eV_of_the_conduction_band_bottom_percent": {"C 2p": 70, "O 2p": 27, "the rest": 2}, "shares_of_the_highest_filled_state_percent": {"C 2p": 65, "O 2p": 16, "N 2p": 15, "H 1s": 3, "the rest": 1}, "shares_of_the_lowest_empty_state_percent": {"C 2p": 71, "O 2p": 26, "the rest": 3}}, "structure": {"cell": {"a": 6.369, "b": 12.889, "c": 7.19, "beta": 100.13}, "sites": [["C", "2a", 0, 0.0214, 0], ["C", "2a", 0.0277, 0.1622, 0.5077], ["C", "2a", 0.066, 0.3051, 0.0314], ["C", "2a", 0.2119, 0.0289, 0.0886], ["C", "2a", 0.2269, 0.3577, 0.9769], ["C", "2a", 0.2395, 0.1542, 0.5984], ["C", "2a", 0.2452, 0.4707, 0.9793], ["C", "2a", 0.2699, 0.1395, 0.1144], ["C", "2a", 0.3359, 0.0577, 0.6398], ["C", "2a", 0.48, 0.3933, 0.4184], ["C", "2a", 0.6317, 0.3611, 0.5942], ["C", "2a", 0.8779, 0.3505, 0.0997], ["C", "2a", 0.9033, 0.0739, 0.4568], ["C", "2a", 0.9147, 0.1276, 0.964], ["H", "2a", 0.3309, 0.2241, 0.6369], ["H", "2a", 0.3576, 0.3156, 0.9343], ["H", "2a", 0.3315, 0.3495, 0.3993], ["H", "2a", 0.5003, 0.0524, 0.7105], ["H", "2a", 0.5506, 0.3848, 0.292], ["H", "2a", 0.5616, 0.376, 0.7194], ["H", "2a", 0.6643, 0.2781, 0.589], ["H", "2a", 0.7385, 0.0808, 0.3865], ["H", "2a", 0.7828, 0.4029, 0.6078], ["H", "2a", 0.7643, 0.2907, 0.1216], ["H", "2a", 0.7982, 0.408, 0.0009], ["H", "2a", 0.9326, 0.3916, 0.2329], ["H", "2a", 0.9596, 0.2387, 0.4775], ["O", "2a", 0.1182, 0.4671, 0.5224], ["O", "2a", 0.4308, 0.4975, 0.9265], ["O", "2a", 0.4375, 0.177, 0.1891], ["O", "2a", 0.7398, 0.1548, 0.8851], ["N", "2a", 0.0832, 0.1956, 0.0365]], "relaxed_in": "r²SCAN+rVV10", "starting_structure": "a measured one from the Crystallography Open Database"}, "ground_state": {"method": "r²SCAN+rVV10", "program": "our DFT code", "energy_above_hull_meV_per_atom": 203, "magnetic_order": "none"}, "notes_on_the_results": {"notes": ["What a shell has below the lowest energy that is counted, as in the 2s bands of N, O and F, is left out, so its count can be short. That limit may run through a band here, so the marks and centres of N 2p may depend on it."]}, "run_times": {"this_property": ["Our DFT code, r²SCAN+rVV10 single point with density of states (64 atoms, 48 k-points, 360-point k-mesh for the density of states): 3.0 min on 16 vCPUs (AMD EPYC)."]}}